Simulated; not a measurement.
{"formula": "CuFeO2", "space_group": "R-3m", "property": "the electronic and static permittivities, Born charges and optical vibrations at Γ", "method": {"name": "the dielectric response, starting from the crystal as relaxed in PBE+D3", "program": "our DFT code", "as_run": ["Our DFT code calculated the response to a field and the vibrations at Γ by perturbation theory in PBE+D3, for the relaxed crystal, in its magnetic order and averaged over that order's domains. The k-mesh may be coarse for the vibrations. It wasn't refined further, since a small error in their forces would change the static permittivity by under 4%."], "in_general": "Perturbation theory gives the electronic permittivity and, except in most magnets, the Born charges. Where it can't take the ground state's functional, another stands in. Harmonic vibrations give the ions' part. Against measurements, r²SCAN's electronic permittivity was typically 5% off (HSE06's 2%), at worst 31% high or 66% low, and the top frequency 3%. Across 120 crystals, r²SCAN's static permittivity was typically 4% off below 20, and 21% above. Our DFT code gives the electrons' response and force constants. A repeat uses VASP. Our own scripts take slopes where runs give only forces or Berry phases, impose symmetry and sum rules, find the modes, and apply Gonze and Lee's formulas.", "caveats": ["In our tests r²SCAN's ε∞ was 7% above measurement in GaAs, but 29% in Cu₂O, whose band edge has d states."]}, "caution": "Some of these results are doubtful; see the notes after them.", "structure": {"cell": {"a": 3.024, "c": 17.161}, "sites": [["Cu", "3a", 0, 0, 0], ["Fe", "3b", 0, 0, 0.5], ["O", "6c", 0, 0, 0.1065]], "relaxed_in": "PBE+D3", "starting_structure": "a measured one from the Crystallography Open Database"}, "values": {"electronic_permittivity": null, "static_permittivity": null, "refractive_index": null, "birefringence": null, "lowest_optical_vibration_at_Γ_in_cm⁻¹": null, "highest_vibration_at_Γ_without_the_longitudinal_shift_in_cm⁻¹": null, "highest_vibration_at_Γ_with_the_longitudinal_shift_in_cm⁻¹": null}, "notes_on_the_results": {"notes": ["Our DFT code calculated the response to a field and the vibrations at Γ by perturbation theory in PBE+D3, for the relaxed crystal, in its magnetic order and averaged over that order's domains. The k-mesh may be coarse for the vibrations. It wasn't refined further, since a small error in their forces would change the static permittivity by under 4%.", "This tool's values are printed only as calculated, and are too unsure to count as results. In PBE+D3 the least direct gap is only 0.25 eV, which is under the limit that we set for relying on the response to a field.", "Electronic permittivity ε∞, with the ions held: 32.77 in the plane of a and b and 21.87 along c, with a mean of 29.13. Well below the gap and above the vibrations, the mean gives a refractive index of 5.398, and the birefringence is 1.048, with the lower index for a field along c. In PBE+D3, whose gaps are usually too narrow, the least direct gap is only 0.25 eV, so the index and the figures that follow from it may be too large. In our tests r²SCAN's ε∞ was 7% above measurement in GaAs, but 29% in Cu₂O, whose band edge has d states.", "Born charges in e, as means over directions: Cu +0.66, Fe +5.48 (principal values +3.48, +6.48 and +6.48), O −3.07 (principal values −3.56, −3.56 and −2.10).", "Static permittivity, with the ions free and the cell held: 72.7 in the plane of a and b and 26.3 along c, with a mean of 57.2. Of the 28.1 that the ions add to the mean, 21.5 comes from the vibration at 275 cm⁻¹ (kinetic energy 76% O and 20% Fe) and 5.11 from that at 112 cm⁻¹ (54% Cu and 43% Fe). The polar vibrations' mean frequency, weighted by what each adds and taken over inverse squares, is 200 cm⁻¹.", "Optical vibrations at Γ, without the longitudinal shift, in cm⁻¹: 112* (×2), 275* (×2), 293 (×2), 299*, 593*, 631. Those marked * are infrared-active. The lowest one's kinetic energy is 54% Cu and 43% Fe, and the highest one's 100% O. With the field that a long polar wave brings, the polar vibrations reach 617 cm⁻¹ at most, so the highest frequency is still the 631 of one that isn't polar."], "on_the_method": {"caveats": ["This tool's values are printed only as calculated, and are too unsure to count as results.", "In PBE+D3, whose gaps are usually too narrow, the least direct gap is only 0.25 eV, so the index and the figures that follow from it may be too large."]}}, "run_times": {"this_calculation": ["Our DFT code, PBE+D3 DFPT Γ-point phonons, permittivity and Born charges with their ground state (16 atoms, 216 k-points, 1,024-point k-mesh for the field's response in a reduced basis, spin-polarised): 58 min on 16 vCPUs (Intel Xeon)."]}}